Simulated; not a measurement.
{"formula": "KLi3GeO4", "space_group": "P-1", "property": "surface energy and band edges", "of": {"face": "(1 1 1)", "termination": "2 Li, with Li at 0.28 Å beneath it as cut"}, "method": {"name": "r²SCAN on a slab, with HSE06 for the band edges that are marked so", "program": "dft", "known_error": "In our tests on ten faces, ionisation energies were on average 0.4 eV off in HSE06 and 0.8 in r²SCAN, and up to 1.1 and 1.7 too low (MgO), and seven faces' affinities 0.3 and 0.4 eV off on average, and up to 0.9 and 1.2; the surface energy is untested."}, "notes": ["The cut breaks 14.0 Li–O (1.92 to 2.21 Å) and 9.4 K–O (2.72 to 2.82 Å) bonds per nm², for the two new faces together.", "The slab is bare and stoichiometric. A learned potential (PET-OMat) chose its cut and starting positions, from which r²SCAN relaxed it, with its middle held. A reconstruction may have been missed.", "The remaining notes are on the crystal's structure and ground state.", "The gap in r²SCAN is typically 20 to 30% too narrow, by our tests."], "values": {"surface_energy_J_per_m2": 0.57, "ionisation_energy_eV": 4.79, "electron_affinity_eV": -0.09, "ionisation_energy_hse06_eV": 5.59, "electron_affinity_hse06_eV": -0.4, "tensile_surface_stress_averaged_over_directions_N_per_m": 0.5, "outer_atoms_move_out_from_slab_middle_A": {"Li": -0.53}}, "structure": {"cell": {"a": 5.83, "b": 7.447, "c": 9.889, "alpha": 83.47, "beta": 76.48, "gamma": 79.65}, "sites": [["K", "2i", 0.0014, 0.3836, 0.3845], ["K", "2i", 0.0414, 0.1412, 0.128], ["Li", "2i", 0.1897, 0.4485, 0.8969], ["Li", "2i", 0.1959, 0.1755, 0.6465], ["Li", "2i", 0.1889, 0.9439, 0.3958], ["Li", "2i", 0.4305, 0.0478, 0.8761], ["Li", "2i", 0.4645, 0.5744, 0.3714], ["Li", "2i", 0.4763, 0.322, 0.1136], ["Ge", "2i", 0.1655, 0.7061, 0.1484], ["Ge", "2i", 0.4427, 0.7907, 0.6342], ["O", "2i", 0.1401, 0.2038, 0.8491], ["O", "2i", 0.1787, 0.7111, 0.3244], ["O", "2i", 0.19, 0.9352, 0.593], ["O", "2i", 0.1929, 0.4859, 0.0905], ["O", "2i", 0.3482, 0.6093, 0.7573], ["O", "2i", 0.363, 0.8376, 0.0343], ["O", "2i", 0.3813, 0.3265, 0.5093], ["O", "2i", 0.3934, 0.1037, 0.278]], "relaxed_in": "r²SCAN", "starting_structure": "a measured one from the Crystallography Open Database", "slab": {"atoms": 180, "thickness_A": 24.0, "surface_cell": {"a": 8.59, "b": 10.24, "gamma": 76.1}}}, "ground_state": {"method": "r²SCAN", "program": "dft", "energy_above_hull_meV_per_atom": 0, "magnetic_order": "none"}, "notes_on_the_results": {"notes": ["The slab's lowest empty level lies 0.6 eV below the crystal's conduction band. It isn't counted as a state of the face, since it is bound by under 0.7 eV, if at all, and so probably spreads into the vacuum."]}, "run_times": {"this_property": ["The learned potential PET-OMat, first guess at the structure, which DFT may not use (36 atoms): 9 s on 4 vCPUs (Intel Xeon).", "The learned potential PET-OMat, screening and relaxations of candidate slabs, 5 runs: from 8 s (at most 128 atoms) to 9.7 min (at most 200 atoms, 6 faces) on 16 vCPUs, summing to 25 min.", "r²SCAN relaxation in a fixed cell, 7 runs (cell with vacuum): from 29 s (72 atoms, 9 k-points, 7 steps) to 4.0 min (252 atoms, 4 k-points, 9 steps) on 16 vCPUs (AMD EPYC), summing to 9.4 min.", "r²SCAN single point, 12 runs: from 7 s (36 atoms, 36 k-points) to 2.8 min (252 atoms, 4 k-points, cell with vacuum) on 16 vCPUs, summing to 9.0 min.", "r²SCAN single point with band energies, 3 runs (cell with vacuum): from 99 s (108 atoms, 12 k-points, bands at 29 k-points) to 5.7 min (252 atoms, 4 k-points, bands at 14 k-points) on 16 vCPUs, summing to 10 min.", "r²SCAN single point with band energies (36 atoms, 18 k-points, bands at 1 k-point): 13 s on 4 vCPUs (Intel Xeon).", "HSE06 single point with band energies (36 atoms, 18 k-points, bands at 1 k-point): 20 s on 16 vCPUs (AMD EPYC).", "HSE06 single point, 2 runs (cell with vacuum): 71 s (72 atoms, 6 k-points) and 2.2 min (108 atoms, 4 k-points) on 16 vCPUs (AMD EPYC).", "Together these used 15 vCPU-hours.", "These runs were for 4 cuts of its faces together."]}}